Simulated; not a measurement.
{"material": "amorphous As₅₀Sn₁₅Sb₅Se₃₀", "nominal_atomic_percent": {"As": 50.0, "Sb": 5.0, "Se": 30.0, "Sn": 15.0}, "how_its_cells_were_made": "A learned potential (a NEP) cooled 6 melts of about 100 atoms (starting temperature 1200 K) at 0.7 K/ps, under 0.3 GPa, and another, PET-MAD, annealed them. VASP, in r²SCAN+rVV10 without spin, then relaxed each glass's atoms and volume at 0 K. The melts were cooled under a load, which was chosen to bring six trial glasses near their measured densities. So fast a quench leaves more disorder than a real glass has, and the composition may really crystallise or unmix.", "cell": "Number 4 of 6. One cell's values scatter about the glass's.", "atoms_in_the_cell": {"As": 51, "Sb": 5, "Se": 31, "Sn": 15}, "structure": {"method": "A learned potential's quench, last relaxed in r²SCAN+rVV10 by our DFT code.", "cubic_cell_side_angstrom": 14.159, "positions_angstrom": {"As": [[7.98, 5.74, 6.19], [10.22, 14.03, 0.4], [9.98, 9.56, 0.07], [0.0, 7.94, 6.5], [2.95, 5.78, 9.27], [8.6, 8.28, 1.72], [8.77, 3.83, 13.71], [11.26, 9.66, 10.54], [9.98, 0.84, 4.15], [0.66, 0.39, 1.09], [12.3, 0.2, 3.59], [8.38, 8.32, 9.29], [9.79, 4.75, 11.63], [11.87, 2.85, 1.65], [8.36, 7.77, 11.72], [5.55, 5.99, 5.88], [13.05, 12.35, 9.36], [9.59, 11.41, 11.22], [12.1, 4.71, 12.61], [9.15, 12.4, 3.14], [12.36, 2.33, 13.42], [9.64, 1.77, 1.85], [6.34, 4.72, 10.83], [0.37, 11.83, 5.93], [8.25, 10.94, 9.23], [11.74, 10.69, 8.15], [10.66, 7.75, 12.69], [13.51, 5.94, 9.45], [9.69, 11.88, 7.4], [0.94, 12.89, 8.1], [12.32, 13.03, 5.7], [2.19, 13.45, 12.3], [2.33, 5.22, 6.92], [11.4, 12.59, 2.08], [6.93, 5.25, 0.32], [2.17, 2.8, 7.48], [0.7, 2.23, 13.53], [5.2, 3.44, 0.56], [8.1, 10.06, 12.68], [13.47, 10.69, 11.18], [14.04, 8.34, 8.96], [8.22, 12.55, 0.86], [4.34, 3.23, 11.14], [0.97, 1.13, 11.32], [11.7, 8.24, 6.12], [5.42, 5.83, 8.83], [14.05, 5.51, 6.99], [5.67, 1.98, 12.79], [5.59, 6.27, 12.61], [0.75, 12.4, 14.02], [3.71, 4.67, 13.1]], "Sb": [[5.85, 12.55, 8.78], [2.52, 8.41, 9.24], [8.52, 4.54, 3.82], [3.39, 11.54, 3.6], [10.76, 5.27, 0.67]], "Se": [[0.09, 5.96, 2.23], [2.69, 11.89, 10.65], [6.65, 9.78, 1.84], [3.21, 7.24, 0.86], [9.93, 14.0, 8.46], [13.87, 8.83, 13.9], [6.82, 2.6, 3.69], [5.69, 6.68, 3.52], [9.85, 2.67, 10.45], [1.28, 10.19, 3.02], [11.22, 6.32, 9.02], [6.47, 14.03, 1.53], [5.95, 8.21, 9.14], [2.05, 13.26, 4.96], [11.23, 6.43, 4.54], [7.93, 4.08, 7.89], [6.44, 12.88, 6.35], [0.83, 2.18, 5.54], [10.47, 3.1, 5.0], [4.11, 9.91, 5.57], [12.07, 9.87, 4.3], [8.2, 9.15, 5.73], [6.16, 12.67, 12.05], [12.79, 12.33, 12.89], [4.05, 10.98, 0.09], [2.97, 0.38, 1.72], [6.41, 0.91, 9.35], [2.71, 8.09, 11.78], [2.9, 4.05, 3.21], [13.12, 2.39, 9.0], [4.29, 2.0, 6.72]], "Sn": [[1.99, 9.54, 0.65], [2.55, 6.73, 3.5], [4.79, 3.67, 4.86], [4.55, 13.89, 13.79], [9.54, 9.86, 3.64], [1.04, 6.33, 13.5], [13.12, 4.37, 4.26], [13.6, 0.71, 7.13], [12.28, 7.75, 2.08], [7.88, 1.01, 6.92], [7.91, 0.63, 11.61], [12.27, 0.55, 10.95], [6.11, 9.09, 4.28], [4.63, 10.26, 11.72], [10.67, 3.82, 8.04]]}}, "density": {"method": "The volume that VASP's r²SCAN+rVV10 gave after the learned potential's quench.", "known_error": "It was about 4% under the measured density in 32 chalcogenide glasses and films.", "g_per_cm3": 5.07}, "thermal_conductivity": {"method": "Calculated by the harmonic theory of Allen and Feldman, in r²SCAN+rVV10 without spin, by our plane-wave PAW DFT code. That relaxed the cell's atoms again at its volume, to 0.003 eV/Å, and found its force constants by perturbation theory, at 300 eV and Γ. They were interpolated to 4×4×4 wavevectors, with the long-ranged forces of the Born charges. A mode's diffusivity sums its couplings to the others by the heat flux, and we gave that sum's delta function a Gaussian's standard deviation of 0.39 meV, which is four spacings of the lower half of the modes. The modes have Bose–Einstein statistics, and the structure is frozen at every temperature. Anharmonicity, the long free paths of sound waves, any electrons' heat and a film's interfaces are left out.", "known_error": "It usually reads low, and it failed its check on changes. For about 35 chalcogenide glasses and films at room temperature, it gave a median of about 0.75 of the measured value, and 0.6 to 1.15 for eight in ten. Most bulk selenides read about 0.7, as did Ge₂Sb₂Te₅, the best-measured film, while one laboratory's films and two Te-rich glasses mostly read high. It followed the changes among bulk Ge–Ga–Se glasses, but among like tellurides it did worse than assuming none. Other temperatures are unchecked, and many such glasses soften or crystallise below 600 K.", "cautions": ["Some of these results are doubtful; see the notes after them."], "at_300_k_w_per_m_k": 0.174, "along_x_y_and_z_at_300_k_w_per_m_k": [0.19, 0.168, 0.165], "by_temperature_w_per_m_k": {"100 K": 0.158, "150 K": 0.167, "200 K": 0.171, "250 K": 0.173, "300 K": 0.174, "400 K": 0.175, "500 K": 0.176, "600 K": 0.176}, "notes_on_the_results": {"cautions": ["In this cell, some interpolated modes away from Γ are imaginary, and are left out."]}}, "dielectric_response": {"method": "Perturbation theory in r²SCAN+rVV10 by our DFT code, on one shifted k-point, with the ions' part from the harmonic modes at Γ. One soft mode can dominate that part in a cell.", "known_error": "These weren't checked against measurements, and defect levels in a quenched cell's gap can inflate them. In 99 chalcogenide cells the electronic constant was a median 6% above that of a method in VASP, and the static one 9%. In this cell, the program warned that the k-points may be too few for this response.", "electronic_dielectric_constant": 13.9, "static_dielectric_constant": 25.9, "mean_born_charges_e": {"As": 0.16, "Sb": 2.06, "Se": -2.23, "Sn": 3.4}}, "run_times": ["r²SCAN+rVV10 relaxation, perturbation theory with a field and Allen–Feldman sums in our DFT code (102 atoms): 1,141 s on 16 vCPUs (Intel Xeon)."]}